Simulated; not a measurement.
{"property": "capture of carriers at a defect's level", "host": "orthorhombic Si₂N₂O", "formula": "Si2N2O", "space_group": "Cmc2_1", "defect": "Bi on a site of Si", "symbol": "Bi_Si", "level": "(-2/-3)", "series": ["Capture at the levels of Bi_Si in orthorhombic Si₂N₂O", "Capture at the (-2/-3) level of Bi_Si in orthorhombic Si₂N₂O, alone and with a neighbouring defect", "Capture at the (-2/-3) level of defects on a site of Si in orthorhombic Si₂N₂O", "Capture at the (-2/-3) level of Bi on a cation's site, in several hosts"], "method": "Every value is calculated by DFT, and not measured, in our plane-wave PAW DFT code. Each is under its method's name: the screened hybrid HSE06; DD-r²SCAN, which is r²SCAN with a share of 1/ε∞ = 0.311 of unscreened exact exchange; the middle-range hybrid HISS; or plain r²SCAN, whose gap is too narrow. The cell has 160 sites, on r²SCAN's lattice, with one mean-value k-point and smooth cutoffs centred on 510 eV (HSE06 and HISS) and 540 eV (DD-r²SCAN and r²SCAN). Each charge's start came from a search of many sites, shapes and spins in r²SCAN and HSE06. HSE06 relaxed those starts. To find two states that a downhill path joins, one charge's structure is then given the other charge and relaxed. Each method relaxed both states at those spins, and followed each along the line through the minima, with closed shells kept unpolarised. Lower electronic states were searched for at both minima's structures, and not at the other points. The points take a looser SCF tolerance than the default, which moved a test's energy by under 0.2 meV. Where the carrier leaves its orbital on the defect, the difference of the two curves is extended as a straight line. Levels have Kumagai and Oba's correction (Phys. Rev. B 89, 195205), and count from that method's own band edges. The ions beyond the cell are added, as a second vibration that a point charge displaces, to the relaxation energies, Huang–Rhys factors, light, barriers and cross-sections. Cross-sections follow Alkauskas, Yan and Van de Walle (Phys. Rev. B 90, 075202), on each method's anharmonic curves. All take HSE06's electron–phonon coupling with the bands within 26 meV of the edge, uncorrected for the cell's charge, and a point charge's Sommerfeld factor at HSE06's harmonic mean mass. That analysis is by our own code. There is no spin–orbit coupling, dispersion term, vibrational entropy or narrowing of the gap by vibrations.", "lab_check": {"result": "This kind missed most of the marks that were set before it was compared with measurements. Only its levels passed. The figures are HSE06's, mostly for Si, Ge and GaN, and no gate oxide or silicon nitride was checked.", "levels": "Passed in HSE06 and DD-r²SCAN, and missed in the other two. 55 of 57 were found, and missed by 0.13 eV on average (10% of the gap), and by up to 0.67. DD-r²SCAN's missed by 0.13, HISS's by 0.18 and r²SCAN's by 0.28. Differences within a host missed by 0.14 eV, which is 90% of their mean size, though those over 0.2 eV had the right sign in 93% of pairs. The only three in oxides (Ga₂O₃ and ZnO) were all about 0.4 eV too shallow (34 to 71% of their depth). HSE06's gaps of GaN and AlN are 8% too narrow, and the other hybrids' 5 to 16% too wide. Oxides' gaps may be further off.", "relaxation_energies": "Missed. 20 were too large by 0.17 eV on average (53% of the measured mean), as an offset and not a factor, and the other hybrids' were larger still. In GaN about 0.07 eV of that comes from how the measured ones are defined. Changes within a host were good to 28%, and those over 0.1 eV had the right sign in 96% of pairs. Ten phonon energies were 37% too low, largely as they leave out the ions beyond the cell.", "light": "Missed. All 16 energies were too low, by 0.45 eV on average (17%; DD-r²SCAN's missed by 12% and HISS's by 11%) and by up to 1.3 in ZnO, though changes over 0.2 eV within a host all had the right sign. Ten widths in GaN were within 11% on average, but their order was unreliable.", "cross_sections": "Missed badly. 30 of 44 got a value. The 16 that release under three times their relaxation energy were off by a median factor of 10, and by up to 10⁵. The other 14 were off by a median factor of about 6,000, and by up to 10¹⁰ or more, nearly all too low, as were all 7 at attractive centres.", "barriers": "Missed. The cross-sections' own had a value for only 11, which missed by 0.02 eV on average, or as much as their size. Of the 16 classical barriers on the curves, 8 were under 0.1 eV, and the rest were 0.12 to 2.3 eV. So a high barrier or a small cross-section here doesn't show that the real capture is slow."}, "known_error": "A random sample, of 69 levels of 25 defects, was repeated in HSE06 in a cell about twice as large, at one k-point. In gaps over 2 eV the levels moved by 0.3% of the gap on average, the relaxation energies by 1.5% of their mean and the barriers by 5% of theirs. In narrower gaps those were 1.3%, 7% and 27%, the last mostly in a few cases. Cross-sections typically moved under twofold, but at worst by over 10⁵ (in Ge). By the later, fuller set of those repeats, about one in nine distances between the minima, and one in seven Huang–Rhys factors, moved by 10% or more. Searching 26 crossings in all coordinates changed their barriers by about 20% of their mean, and lowered 5 by over 0.1 eV. In a small cell, VASP's HSE06 repeated 172 sums of the two relaxation energies to 0.3% of their mean in the wider gaps, and to 0.5% in the narrower. In one more it ended in another electronic state, and was 55% higher. A barrier that rests on an extended curve is rough. Searching 47 defects again, with three times the random moves, found a state that was over 0.1 eV lower at 5 of their 154 stable charges (3%), all in oxides.", "definitions": "Q is the mass-weighted distance along the straight line from the higher charge's minimum (x = 0) to the lower's (x = 1). A charge's relaxation energy is its energy at the other's structure above its own minimum. Its phonon energy is from the cell's curvature along Q about that minimum, and its Huang–Rhys factor counts the phonons in its relaxation. A barrier on the curves is the least classical energy at which the two states meet, with the carrier at its band's edge. Tunnelling or a crossing off the line can make a real activation energy far lower, and a repulsive centre's field adds to it. Marcus's is (released − λ)²/4λ, for the mean relaxation energy λ, where the two are within twofold. A capture is inverted if it releases more than the final charge's relaxation energy. Light's energies are vertical ones, between the level and that band's edge. They're given where they lie in the gap and both charges keep the carrier on the defect, and don't show that it glows. A width is at half height, for a Gaussian. It takes one vibration along the line for all those in the cell, and so is narrower than they would give wherever soft and stiff ones both take part. A cross-section is for direct capture by many phonons alone, into one final structure, and is the coefficient over √(3kT/m), with the density-of-states mass. It leaves out capture through excited or hydrogen-like states, other vibrations, Auger capture and light, so a real one can be far larger. The carrier is taken to be in its band, though many oxides trap holes by themselves. A host's atom between the sites, with an empty site beside it, has sometimes just swung aside by about 1 Å, with its bonds whole. A small v is a vacancy.", "notes_with_values_in_HSE06_unless_they_name_another_method": ["Some of these results are doubtful; see the notes after them."], "band_gap_eV": {"HSE06": 6.6, "DD-r²SCAN": 8.05, "HISS": 7.43, "r²SCAN": 5.63}, "level_above_valence_band_eV": {"HSE06": 5.23, "DD-r²SCAN": 6.39, "HISS": 5.96, "r²SCAN": 4.66}, "distance_between_the_minima_u½Å": {"HSE06": 16.64, "DD-r²SCAN": 17.0, "HISS": 17.16, "r²SCAN": 16.27}, "longest_move_of_an_atom_Å": {"HSE06": 1.04, "DD-r²SCAN": 1.06, "HISS": 1.07, "r²SCAN": 1.01}, "part_of_each_relaxation_energy_from_ions_beyond_the_cell_eV": 0.24, "states": [{"charge": -2, "net_spin_μB": 1, "structure_in_HSE06": "One Bi lies between the sites, with 1 O at 2.08 Å and 3 N at 2.24 to 2.67 Å. A 4-fold site of Si is empty, 1.80 Å from the Bi.", "relaxation_energy_eV": {"HSE06": 1.05, "DD-r²SCAN": 1.29, "HISS": 1.28, "r²SCAN": 1.04}, "phonon_energy_meV": {"HSE06": 13, "DD-r²SCAN": 15, "HISS": 15, "r²SCAN": 13}, "Huang_Rhys_factor": {"HSE06": 63.0, "DD-r²SCAN": 73.0, "HISS": 72.0, "r²SCAN": 64.0}}, {"charge": -3, "net_spin_μB": 0, "structure_in_HSE06": "One Bi lies about midway between a 4-fold site of Si and a 2-fold site of O, both empty, with 3 N at 2.23 to 2.70 Å, 1 O at 2.30 Å and 1 Si at 2.52 Å. One O lies between the sites, with 2 Si at 1.75 to 1.85 Å and 1 Bi at 2.30 Å. Those two atoms are 2.30 Å apart.", "relaxation_energy_eV": {"HSE06": 1.97, "DD-r²SCAN": 1.81, "HISS": 1.85, "r²SCAN": 1.86}, "phonon_energy_meV": {"HSE06": 20, "DD-r²SCAN": 21, "HISS": 21, "r²SCAN": 19}, "Huang_Rhys_factor": {"HSE06": 88.0, "DD-r²SCAN": 76.0, "HISS": 78.0, "r²SCAN": 86.0}}], "electron_capture": {"reaction": "Bi_Si(-2) + e⁻ → Bi_Si(-3)", "centre": "repulsive", "energy_released_eV": {"HSE06": 1.37, "DD-r²SCAN": 1.66, "HISS": 1.46, "r²SCAN": 0.96}, "barrier_on_the_curves_eV": {"DD-r²SCAN": 0.02}, "Marcus's_barrier_eV": {"HSE06": 0.0, "DD-r²SCAN": 0.0, "HISS": 0.0, "r²SCAN": 0.04}, "absorbed_light_that_frees_the_carrier_eV": {"HSE06": 2.41, "DD-r²SCAN": 2.95, "HISS": 2.75, "r²SCAN": 2.0}, "doubts_on_the_cross_section": "A point charge overstates the repulsion of so heavy or weakly screened a carrier.", "direct_multiphonon_cross_section_at_300_K_cm²": {"HSE06": "under 1e-24", "DD-r²SCAN": 3.7e-21, "HISS": 7.1e-22, "r²SCAN": "under 1e-24"}, "in_HSE06": {"coupling_eV_per_u½Å": 0.0091, "coupling_taken_at": "Bi_Si(-3)", "Sommerfeld_factor_at_300_K": 8.3e-07}}, "hole_capture": {"reaction": "Bi_Si(-3) + h⁺ → Bi_Si(-2)", "centre": "attractive", "energy_released_eV": {"HSE06": 5.23, "DD-r²SCAN": 6.39, "HISS": 5.96, "r²SCAN": 4.66}, "barrier_on_the_curves_eV": {"HSE06": "over 2.5", "DD-r²SCAN": "over 2.5", "HISS": "over 2.5", "r²SCAN": "over 2.5"}, "Marcus's_barrier_eV": {"HSE06": 2.3, "DD-r²SCAN": "over 2.5", "HISS": "over 2.5", "r²SCAN": 1.78}, "emitted_light_eV": {"HSE06": 4.18, "DD-r²SCAN": 5.1, "HISS": 4.68, "r²SCAN": 3.63}, "its_width_at_0_K_eV": {"HSE06": 0.44, "DD-r²SCAN": 0.44, "HISS": 0.44, "r²SCAN": 0.44}, "doubts_on_the_cross_section": "In HSE06 the capture releases over three times its relaxation energy, where one vibration gives far too little, and other routes usually take over. An attractive centre often captures much faster through its hydrogen-like states.", "direct_multiphonon_cross_section_at_300_K_cm²": {"HSE06": "under 1e-24", "DD-r²SCAN": "under 1e-24", "HISS": "under 1e-24", "r²SCAN": "under 1e-24"}, "in_HSE06": {"coupling_eV_per_u½Å": 0.0028, "coupling_taken_at": "Bi_Si(-2)", "Sommerfeld_factor_at_300_K": 120.0}}, "agreement_between_methods": {"the_level_lies": {"in the gap's upper half": "HSE06, DD-r²SCAN, HISS and r²SCAN"}, "the_lower_barrier_on_the_curves_is": {"the electron's": "HSE06, DD-r²SCAN, HISS and r²SCAN"}, "the_electron's_capture_is": {"not inverted": "HSE06, DD-r²SCAN, HISS and r²SCAN"}, "the_hole's_capture_is": {"inverted": "HSE06, DD-r²SCAN, HISS and r²SCAN"}, "range_of_λ_among_the_hybrids_as_percent_of_its_mean": 4}, "atoms_in_HSE06": {"orbital_that_takes_the_carrier": "By Löwdin's projections at x = 0.44 and one k-point, which can make like atoms differ, it has 53% on Bi1 (mostly p), 12% on N3 (mostly p), 9% on Si1 (mostly p), 7% on O1 (mostly p) and 6% on N5 (mostly p), and 1% on the half of the atoms that is furthest from the defect.", "bonds_and_near_distances_that_change_most_Å_from_-2_to_-3": ["N1–Bi1 3.522 → 2.333", "Si2–O1 2.727 → 1.754", "N4–Bi1 2.670 → 3.112", "Si1–Bi1 2.875 → 2.523", "Si1–O1 1.596 → 1.846", "Bi1–O1 2.079 → 2.299"], "columns": "atom | place at x = 0, in Å from the defect's middle | move to x = 1, in Å | moments at x = 0 and 1, in μB | Bader charges likewise", "nearest_atoms": ["Bi1 | 0.51 0.66 -0.33 | -0.33 -0.77 0.61 | 0.55 0.00 | 1.25 1.17", "N1 | -0.82 -2.28 1.07 | 0.13 0.14 -0.04 | 0.00 0.00 | -2.31 -2.20", "N2 | -0.83 -0.69 -1.50 | 0.01 -0.06 -0.10 | 0.03 0.00 | -2.17 -2.21", "N3 | -1.74 0.68 1.07 | -0.47 0.11 0.08 | 0.10 0.00 | -2.26 -2.32", "O1 | 1.41 -0.60 1.05 | 0.24 -0.08 0.90 | 0.03 0.00 | -1.50 -1.61", "N4 | -1.53 2.01 -1.39 | 0.09 -0.03 0.03 | 0.01 0.00 | -2.37 -2.39", "Si1 | 2.88 -0.76 0.45 | -0.25 0.06 -0.07 | 0.02 0.00 | 3.21 2.49", "N5 | 3.15 -0.87 -1.26 | 0.07 0.04 -0.11 | 0.04 0.00 | -2.41 -2.40", "Si2 | 2.65 -2.33 2.77 | -0.17 0.26 -0.13 | 0.00 0.00 | 3.24 3.25"]}, "curves_in_HSE06": {"columns": "x | Q in u½Å | the cell's energy in eV above its own minimum, of Bi_Si(-2) | of Bi_Si(-3). Brackets mark a point that the curve leaves out, as one charge's electrons are changing their state there or before it, and a dash one that wasn't obtained.", "points": ["-0.52 | -8.61 | 2.625 | 4.074", "-0.40 | -6.63 | 1.426 | 2.993", "-0.28 | -4.63 | 0.628 | 2.294", "-0.18 | -2.94 | 0.229 | 1.950", "0.00 | 0.00 | 0.000 | 1.726", "0.11 | 1.85 | 0.061 | 1.708", "0.22 | 3.70 | 0.198 | 1.689", "0.33 | 5.55 | 0.349 | 1.606", "0.44 | 7.40 | 0.466 | 1.426", "0.56 | 9.25 | 0.527 | 1.147", "0.67 | 11.10 | 0.543 | 0.798", "0.78 | 12.94 | 0.547 | 0.433", "0.89 | 14.79 | 0.603 | 0.131", "1.00 | 16.64 | 0.805 | 0.000", "1.12 | 18.65 | 1.346 | 0.222", "1.19 | 19.85 | 1.919 | 0.634", "1.27 | 21.20 | 2.880 | 1.440", "1.35 | 22.48 | 4.206 | 2.646"]}, "host_crystal": {"primitive_cell_Å": ["0.0000 0.0000 4.8559", "4.4423 2.7505 0.0000", "-4.4423 2.7505 0.0000"], "supercell_matrix": [[-2, 2, 1], [-2, -2, -1], [0, -2, 1]], "nearest_image_Å": 13.5, "means_over_directions_in_r²SCAN": {"optical_permittivity": 3.21, "static_permittivity": 5.98, "mean_longitudinal_optical_phonon_meV": 130}, "masses_of_one_band_and_valley_in_HSE06": {"electron": {"density_of_states": 0.46, "harmonic_mean": 0.46}, "hole": {"density_of_states": 2.3, "harmonic_mean": 2.3}}}, "notes_on_the_results": {"notes_with_values_in_HSE06_unless_they_name_another_method": ["This Bi_Si(-2) lies 0.06 eV above the lowest that was found at that charge. The level between the two charges' lowest states is at 5.29 eV from the valence band's edge.", "In Bi_Si(-2), Bi has left its site.", "Bi_Si(-2) is never the lowest charge (a negative U), by at least 0.38 eV: -1 and -3 are equal at 5.67 eV from the valence band's edge.", "The search for starts, in HSE06 or r²SCAN, met a state well under its own lowest Bi_Si(-3), at this charge or another, in which the host had rearranged further or another defect had formed. That state wasn't taken as a start.", "In HSE06 and r²SCAN an atom moves by over 0.6 Å, so one straight vibration describes the change only roughly.", "In DD-r²SCAN and HISS a curve has a hump between the minima, so the straight line is a poor path, and its barriers, phonon energies and cross-sections may be far off."]}, "run_times": ["HSE06 relaxation and search for lower electronic states in our DFT code, 3 runs (160 atoms): 19 to 24 s each on one H100.", "HSE06 in our DFT code: both charges' relaxations, the points of both curves, and the searches for lower electronic states (160 atoms): 174 s on one H100.", "HSE06 relaxation of the perfect supercell, and band edges in the primitive cell, in our DFT code (160 atoms): 15 s on one H200.", "HSE06 electron–phonon couplings with the band edges in our DFT code (160 atoms): 118 s on one H100.", "DD-r²SCAN in our DFT code: both charges' relaxations, the points of both curves, and the searches for lower electronic states (160 atoms): 281 s on one H100.", "DD-r²SCAN relaxation of the perfect supercell, and band edges in the primitive cell, in our DFT code (160 atoms): 26 s on one H200.", "HISS in our DFT code: both charges' relaxations, the points of both curves, and the searches for lower electronic states (160 atoms): 247 s on one H100.", "HISS relaxation of the perfect supercell, and band edges in the primitive cell, in our DFT code (160 atoms): 36 s on one H200.", "r²SCAN in our DFT code: both charges' relaxations, the points of both curves, and the searches for lower electronic states (160 atoms): 956 s on 32 vCPUs (AMD EPYC 9755).", "r²SCAN relaxation of the perfect supercell, and band edges in the primitive cell, in our DFT code (160 atoms): 18 s on 32 vCPUs (AMD EPYC)."]}